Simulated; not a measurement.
{"formula": "CrFeRh6", "space_group": "P4/mmm", "property": "magnetic ground state among collinear orders", "method": {"name": "r²SCAN", "program": "dft", "known_error": "On metals of V to Ni other than oxides and halides in our tests, it told rightly whether a magnet has a net moment or is an antiferromagnet in 82 of 96, made strong magnets' net moments 14% too large on average, and gave moments to 13 of 22 that have no magnetic order. Its competing phases and elements may have used any of our builds. Put on one zero, their energies agreed within 0.13 meV per atom in nine of ten, but about one magnetic run in fifty ended in another state."}, "notes": ["The moments are spins alone, and a site's is that within a sphere whose radius is about 0.4 of its atom's shortest bond.", "A label such as Rh1 counts that element's sites, in the structure's order.", "Moments that are too large can reverse the polarisation's sign, as they do in iron.", "r²SCAN puts the magnetic metals Cr, Fe and Co too low in energy beside many of their compounds, so one that has been made can seem unstable, most of all where that element is among its competing phases.", "In our tests r²SCAN made most magnetic metals' net moments too large, a few by over half. A weak moment can be several times too large, and even a large one may not be real."], "caution": "Some of these results are doubtful; see the notes after them.", "values": {"magnetic_order": "ferrimagnetic", "kind_of_order_is_decided_in_this_method": true, "net_moment_μB_per_formula_unit": 2.26, "magnetisation_T": 0.24, "site_moments_μB": {"Cr": -2.64, "Fe": 3.34, "Rh1": 0.17, "Rh2": 0.39, "Rh3": 0.34}, "spin_polarisation_at_fermi_level_percent": -32, "list_of_orders": [{"order": "the ground state's order (spins opposed in all of the Cr–Fe pairs at 3.77 Å and none of the Cr–Cr pairs at 3.78 Å)", "energy_meV_per_magnetic_atom": -83}, {"order": "spins opposed in half of the Cr–Fe pairs at 3.77 Å and all of the Cr–Cr pairs at 3.78 Å", "energy_meV_per_magnetic_atom": -51}, {"order": "spins opposed in half of the Cr–Fe pairs at 3.77 Å and none of the Cr–Cr pairs at 3.78 Å", "energy_meV_per_magnetic_atom": -47}, {"order": "parallel spins", "energy_meV_per_magnetic_atom": 0}]}, "structure": {"cell": {"a": 3.777, "c": 7.577}, "sites": [["Cr", "1a", 0, 0, 0], ["Fe", "1b", 0, 0, 0.5], ["Rh", "1c", 0.5, 0.5, 0], ["Rh", "1d", 0.5, 0.5, 0.5], ["Rh", "4i", 0, 0.5, 0.2488]], "relaxed_in": "r²SCAN", "starting_structure": "a calculated one from the Alexandria database"}, "ground_state": {"method": "r²SCAN", "program": "dft", "energy_above_hull_meV_per_atom": 11}, "notes_on_the_results": {"notes": ["By their coarse meshes of k-points, the list's energies can be several meV off.", "The polarisation is averaged over about 0.1 eV, and is negative since it favours the minority spin.", "Spins are opposed in all of the Cr–Fe pairs at 3.79 Å and in none of the Cr–Cr pairs at 5.34 Å.", "This is the lowest state found from 11 collinear starts. The list's distances and energies, per Cr or Fe atom, are from rougher runs with fewer k-points, on the structure relaxed from parallel spins. With the two compared states relaxed and with the full k-points, this state lies 79 meV per Cr or Fe atom below parallel spins. The list leaves out further states, from −27 up."]}}